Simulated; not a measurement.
{"formula": "NiMnTe2", "space_group": "P2_1/c", "property": "relaxed structure and formation energy", "method": {"name": "r²SCAN+rVV10", "program": "dft", "known_error": "On layered crystals in our tests, it missed measured formation enthalpies by 0.08 eV per atom and volumes by 1.9% on average. Its competing phases and elements may have used any of our builds. Put on one zero, their energies agreed within 0.13 meV per atom in nine of ten, but about one magnetic run in fifty ended in another state."}, "notes": ["A learned potential took the relaxation's first steps, and DFT finished it. No distortion of lower symmetry was looked for, except any that an order of spins or orbitals brings, so the crystal may be unstable against one.", "The values with spin–orbit coupling rest on a further run, with no atom moved and the spins started along c. All the others leave it out.", "The hull is built from a list of measured and predicted phases of these elements, in the same method. Most of those were relaxed by a learned potential and then loosely by DFT, which in a few left the potential's cell as it was.", "In our tests the cohesive energies of 22 transition metals missed by 0.4 eV per atom on average, and a compound carries its elements' errors in proportion.", "The states at the Fermi level are averaged over about 0.1 eV.", "A label such as Te1 counts that element's sites, in the structure's order.", "r²SCAN+rVV10 can give a metal moments that are too large, or that the real one lacks, and can choose the wrong order."], "structure": {"cell": {"a": 8.045, "b": 6.313, "c": 7.984, "beta": 117.17}, "sites": [["Ni", "4e", 0.1186, 0.1461, 0.0618], ["Mn", "4e", 0.0229, 0.5274, 0.8067], ["Te", "4e", 0.2175, 0.746, 0.6383], ["Te", "4e", 0.3089, 0.2441, 0.8982]], "relaxed_in": "r²SCAN+rVV10", "before_relaxation": {"source": "a calculated one from the Alexandria database", "space_group": "P2_1/c", "cell": {"a": 8.29, "b": 6.213, "c": 7.922, "beta": 116.03}, "sites": [["Ni", "4e", 0.1094, 0.1546, 0.0573], ["Mn", "4e", 0.0256, 0.5248, 0.8109], ["Te", "4e", 0.2141, 0.7473, 0.6454], ["Te", "4e", 0.2992, 0.2411, 0.8932]]}}, "values": {"formation_energy_eV_per_atom": -0.33, "energy_above_hull_meV_per_atom": 58, "cohesive_energy_eV_per_atom": 3.68, "band_gap_eV": 0.0, "states_at_fermi_level_per_eV_per_atom": 0.41, "unenhanced_sommerfeld_coefficient_mJ_per_K2_per_mol_of_atoms": 0.97, "density_g_per_cm3": 6.79, "volume_Å3_per_atom": 22.55, "magnetic_order": "ferrimagnetic", "kind_of_order_is_decided_in_this_method": true, "net_moment_μB_per_formula_unit": 3.11, "formation_energy_with_spin_orbit_eV_per_atom": -0.325, "band_gap_with_spin_orbit_eV": 0.0, "states_at_fermi_level_with_spin_orbit_per_eV_per_atom": 0.42, "dimensions_of_bonding": 2, "is_polar": false, "nearest_neighbours_Å": {"Ni–Te": 2.5, "Ni–Mn": 2.64}, "neighbours": {"Ni": "4 Te (1 at 2.50, 2 at 2.51 and 1 at 2.59 Å), 1 Ni at 2.51 Å and 4 Mn at 2.64 to 3.02 Å [NiTe₄ tetrahedron, angles 92 to 124°]", "Mn": "4 Ni at 2.64 to 3.02 Å, 5 Te at 2.74 to 2.84 Å and 3 Mn (2 at 3.26 and 1 at 3.29 Å) [1 more Te at 3.61 Å]", "Te1": "2 Ni at 2.51 and 2.59 Å and 3 Mn (1 at 2.78, 1 at 2.80 and 1 at 2.84 Å)", "Te2": "2 Ni at 2.50 and 2.51 Å and 2 Mn at 2.74 and 2.77 Å"}, "lowest_mixture_of_other_formulas": [{"formula": "MnTe", "space_group": "P4/nmm", "share_of_atoms": 0.5, "formation_energy_eV_per_atom": -0.568, "structure_is_from": "our own calculations"}, {"formula": "NiTe", "space_group": "R3m", "share_of_atoms": 0.5, "formation_energy_eV_per_atom": -0.208, "structure_is_by_analogy": true}], "energy_above_that_mixture_meV_per_atom": 58}, "notes_on_the_results": {"notes": ["Through its 4 Te, Ni shares edges with 1 Ni and 4 Mn, and corners with 2 Ni (Ni–Te–Ni 114°) and 2 Mn. Through its 5 Te, Mn shares edges with 4 Ni and 3 Mn, and corners with 2 Ni and 2 Mn (Mn–Te–Mn 121°).", "The strongest bonds, judged by their lengths, form layers, and the shortest contact between those is Te–Te at 3.92 Å.", "The formation energy is relative to ferromagnetic fcc Ni, antiferromagnetic δ-Mn (lower in r²SCAN+rVV10 than its usual form) and trigonal Te.", "The MnTe in the mixture lies 12 meV per atom below its usual form, which is in space group P6_3/mmc (COD 1537607).", "Another structure of this formula, one from the Materials Project in space group P-3m1, lies 9 meV per atom above the crystal.", "The relaxed crystal is itself among the listed phases, one from Alexandria."]}, "run_times": {"relaxation_and_ground_state": ["The learned potential PET-OMat, first guess at the structure, which DFT may not use (16 atoms): 8 s on 4 vCPUs (AMD EPYC).", "r²SCAN+rVV10 single point (16 atoms, 30 k-points, spin-polarised): 32 s on 4 vCPUs (AMD EPYC).", "r²SCAN+rVV10 single point, 19 runs (spin-polarised, light settings): from 13 s (16 atoms, 90 k-points) to 1.7 min (64 atoms, 32 k-points) on 16 vCPUs, summing to 8.0 min.", "r²SCAN+rVV10 relaxation, 4 runs (spin-polarised): from 41 s (16 atoms, 240 k-points, 2 steps) to 98 s (32 atoms, 128 k-points, 6 steps) on 16 vCPUs (AMD EPYC), summing to 4.1 min.", "r²SCAN+rVV10 single point with band energies (16 atoms, 256 k-points, bands at 191 k-points, spin-polarised): 62 s on 16 vCPUs (AMD EPYC).", "r²SCAN+rVV10 single point with density of states (16 atoms, 75 k-points, 600-point k-mesh for the density of states, spin-polarised): 54 s on 16 vCPUs (Intel Xeon).", "r²SCAN+rVV10+SOC single point with density of states (16 atoms, 75 k-points, 600-point k-mesh for the density of states): 2.8 min on 16 vCPUs (AMD EPYC).", "Together these used 4.6 vCPU-hours."]}}